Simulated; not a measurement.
{"formula": "Sr2Ag2Al", "space_group": "Fdd2", "property": "optical response and colour of a metal", "method": {"name": "r²SCAN", "program": "dft", "known_error": "In our tests on 21 metals, its reflectance near 633 nm missed the measured one by 4 percentage points in the median, but by 19 to 28 in copper, TiN and AuAl₂, and in an earlier test by 38 in VN."}, "notes": ["The spectrum is that of independent particles, without local fields or spin–orbit coupling. The free electrons' damping isn't calculated, but taken as 0.1 eV. The transitions between bands are smeared by 0.1 eV, and their lifetimes, which would smooth peaks and dips, are left out.", "A reflectance is a flat surface's at normal incidence, and the colour is that of its mirror reflection in daylight. They and ε are means over polarisations. The film is free-standing and has that mean ε, and the sunlight is AM1.5G. The sphere is far smaller than the wavelength, and a value for a range is a mean over photon energy.", "r²SCAN puts the filled d bands of Ag too high, so any transitions from them begin too low, in a true metal by some tenths of an eV.", "The lowest plasmon is taken as the first energy at which ε₁ rises through zero with an ε₂ under 2, or under 5 if that zero is sharp. The strongest peak of energy loss can lie far higher. Over 8 eV ε₁ often grazes zero, so the plasmon can be many eV wide, and another zero could have counted. Its energy hasn't been tested against measurement."], "caution": "The crystal's structure or ground state is in some doubt; see the notes after the results.", "values": {"unscreened_plasma_energy_of_free_electrons_eV": 3.12, "least_unscreened_plasma_energy_over_polarisations_eV": 2.23, "polarisation_of_plasmon_and_onset": "along b", "lowest_plasmon_eV": 8.85, "interband_onset_eV": null, "reflectance_percent": {"450 nm": 64, "550 nm": 68, "633 nm": 70, "650 nm": 71}, "permittivity_at_633_nm": {"ε1": -12, "ε2": 12}, "interband_ε2": {"0.5 eV": 44, "0.75 eV": 37, "1 eV": 37, "1.25 eV": 28, "1.5 eV": 25, "2 eV": 12, "3 eV": 3.9, "5 eV": 3.6}, "plasmonic_quality_−ε1/ε2_at_633_nm": 0.95, "colour_CIELAB": {"L*": 86, "a*": -1, "b*": 4, "C*": 4}, "sunlight_absorbed_by_an_opaque_piece_percent": 32, "daylight_through_a_10_nm_film_percent": 38, "width_of_hyperbolic_range_eV": 0.0, "absorption_of_a_small_sphere_in_water_um2_per_um3": {"400 to 700 nm": 37, "700 to 1350 nm": 4.3}, "mean_interband_ε2_from_800_to_2500_nm": 33}, "structure": {"cell": {"a": 10.644, "b": 16.831, "c": 6.129}, "sites": [["Sr", "16b", 0.0837, 0.2013, 0], ["Ag", "16b", 0.0888, 0.1263, 0.4932], ["Al", "8a", 0, 0, 0.2635]], "relaxed_in": "r²SCAN", "starting_structure": "a calculated one, made by putting other elements into a structure from the Materials Project or the Crystallography Open Database and relaxing it with the learned potential PET-OMat"}, "ground_state": {"method": "r²SCAN", "program": "dft", "energy_above_hull_meV_per_atom": 10, "magnetic_order": "none"}, "notes_on_the_results": {"notes": ["The free electrons' plasma energy is 3.12 eV (2.6 along a, 4.2 along b and 2.2 along c). The plasmon is given for light polarised along b, where the crystal conducts best. That polarisation's ε₁ first rises through zero at 4.35 eV, but with an ε₂ of 2.7 that is too damped to count as a plasmon. With such a loss a zero counts only if its width is under a fifth of its energy, and this one's width is 2.19 eV. The lowest zero that is sharp, or has little loss, is the plasmon at 8.85 eV.", "Up to 8 eV, the mean ε₂ of the transitions between bands has a local peak of 4.2 at 5.4 eV. For light polarised along b, the ε₂ of the transitions between bands is already over 1 at 0.3 eV, the lowest energy that is looked at, so no onset is given. A clear window, in which it stays under 1 just above the plasmon, is looked for only where the plasmon lies under 5 eV.", "At 633 nm, depending on the polarisation, it reflects 71% along a, 73% along b and 67% along c, a contrast of 6 points.", "Between 0.5 and 5 eV, a small sphere of it in water absorbs with its most prominent peak at 3.41 eV, where its cross-section for each volume is 97 μm² per μm³ and ε is −2.8 + 2.7i for the polarisation that absorbs most. The sphere's plasmon needs ε₁ near −3.5 and a small ε₂.", "From 4.95 eV to 5.76 eV, ε₁ is negative for one polarisation and positive for another, and that is the widest of several such stretches. But to count as hyperbolic it has to be larger in size than ε₂ in both, and no such range is 0.05 eV wide. Within that stretch it comes nearest at 5.16 eV, where ε is −0.58 + 3.6i along a, 0.82 + 3.7i along b and 1.1 + 3.5i along c.", "The remaining notes are on the crystal's structure and ground state.", "Learned potentials relaxed some other structures of this formula and put them higher, and DFT didn't calculate them, so one may still be lower."]}, "run_times": {"this_property": ["r²SCAN single point with independent-particle optics (10 atoms, 240 k-points, 120-point k-mesh for the optics, 158 bands, k·p interpolation between the k-points): 2.7 min on 4 vCPUs (AMD EPYC)."]}}